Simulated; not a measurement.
{"formula": "Mn5SiP2", "space_group": "Immm", "property": "band gap", "method": {"name": "HSE06, without phonons or spin–orbit coupling", "program": "dft", "known_error": "In our tests HSE06 closed several narrow gaps, of up to 0.3 eV, and an optical one of 0.75 eV. A zero can also be false where the real crystal has a lower symmetry."}, "notes": ["The run keeps the crystal's symmetry, so it could miss a gap that needs orbitals or charges to order.", "The remaining notes are on the crystal's structure and ground state.", "A non-collinear magnetic order, of which none was calculated, may be lower.", "r²SCAN can give a metal moments that are too large, or that the real one lacks, and can choose the wrong order.", "r²SCAN's large moments on Mn made several metals' volumes over 5% too large in our tests."], "caution": "Some of these results are doubtful; see the notes after them.", "values": {"band_gap_eV": 0.0}, "structure": {"cell": {"a": 3.441, "b": 5.571, "c": 11.343}, "sites": [["Mn", "2a", 0, 0, 0], ["Mn", "8l", 0, 0.2408, 0.3729], ["Si", "2d", 0.5, 0, 0.5], ["P", "4i", 0, 0, 0.2041]], "relaxed_in": "r²SCAN", "starting_structure": "a calculated one from the Alexandria database"}, "ground_state": {"method": "r²SCAN", "program": "dft", "energy_above_hull_meV_per_atom": 104, "band_gap_eV": 0.0, "magnetic_order": "ferrimagnetic", "kind_of_order_is_decided_in_this_method": false}, "notes_on_the_results": {"notes": ["Neither spin has a gap at the Fermi level in HSE06.", "The moments change markedly in HSE06: one on Mn is 3.68 μB, against 2.67 μB in r²SCAN.", "In a metal a hybrid usually overstates the moments of d electrons, so the larger moment needn't be the right one.", "The remaining notes are on the crystal's structure and ground state.", "The magnetic order is undecided, since the runs disagree on how the lowest states rank.", "In its magnetic order, a distortion strains the crystal by up to 0.2% and shifts atoms by up to 0.03 Å, which is averaged out in the structure that is given."]}, "run_times": {"this_property": ["HSE06 single point with band energies (8 atoms, 135 k-points, bands at 12 k-points, spin-polarised): 33 s on 16 vCPUs (AMD EPYC).", "HSE06 single point (8 atoms, 135 k-points, spin-polarised): 38 s on 16 vCPUs (AMD EPYC).", "Together these used 19 vCPU-minutes."]}}